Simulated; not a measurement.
{"formula": "SiC", "space_group": "R3m", "property": "spin–orbit splittings at the band edges", "method": {"name": "r²SCAN with spin–orbit coupling", "program": "our DFT code", "known_error": "In our tests on 11 semiconductors with no atom heavier than tellurium, r²SCAN's split-off energies were typically 5% under the measured ones (in Carrier and Wei, arXiv:cond-mat/0403409), while its gaps are usually too narrow, and its spin splittings have had only one test against measurement (Sakano et al., arXiv:1205.3005)."}, "notes": ["The bands, and so the gap, were made self-consistent with spin–orbit coupling, with no atom moved.", "Coordinates of k are in the reciprocal axes of the conventional cell.", "The remaining notes are on the crystal's structure and ground state.", "The gap in r²SCAN is typically 20 to 30% too narrow, by our tests."], "caution": "The crystal's structure or ground state is in some doubt; see the notes after the results.", "structure": {"cell": {"a": 3.078, "c": 37.774}, "sites": [["Si", "3a", 0, 0, 0], ["Si", "3a", 0, 0, 0.1334], ["Si", "3a", 0, 0, 0.2668], ["Si", "3a", 0, 0, 0.5334], ["Si", "3a", 0, 0, 0.7334], ["C", "3a", 0, 0, 0.05], ["C", "3a", 0, 0, 0.1834], ["C", "3a", 0, 0, 0.3167], ["C", "3a", 0, 0, 0.5835], ["C", "3a", 0, 0, 0.7835]], "relaxed_in": "r²SCAN", "starting_structure": "a calculated one from the Materials Project"}, "values": {"r²SCAN_gap_without_the_coupling_eV": 2.32, "r²SCAN_gap_with_the_coupling_eV": 2.32, "valence_top_at": "Γ", "conduction_bottom_at": "zone-boundary point k = (0, 0.5, 1)", "valence_spin_splitting_meV": 0, "valence_spin_splitting_coefficient_α_eV_Å": "under 0.05", "conduction_spin_splitting_meV": 0, "conduction_spin_splitting_coefficient_α_eV_Å": "under 0.05"}, "measured": ["Measured: band gap 3.0 eV (15R, indirect)."], "ground_state": {"method": "r²SCAN", "program": "our DFT code", "energy_above_hull_meV_per_atom": 0, "magnetic_order": "none"}, "notes_on_the_results": {"notes": ["Without the coupling, the valence edge at Γ has three levels within 44 meV. With it, the second pair of levels there lies 7.9 meV lower than the first, and the third 49 meV lower. The closest fit to one threefold level has a split-off energy of 13 meV. That doesn't count as a value, since unrelated levels can fit so small an energy by chance.", "Without the coupling, the conduction edge isn't a threefold level that lies clear of the other bands, so it gets no split-off energy.", "Spins at the valence edge: the band's two branches lie within 1 meV of each other. Near Γ they have no splitting that is linear in k, or one with a coefficient under 0.05 eV Å.", "Spins at the conduction edge: the band's two branches lie within 1 meV of each other. Near the zone-boundary point k = (0, 0.5, 1) they have no splitting that is linear in k, or one with a coefficient under 0.05 eV Å.", "The remaining notes are on the crystal's structure and ground state.", "Another structure of this formula is level with the crystal within the error of its estimate. The estimate rests on a stored DFT result in VASP's r²SCAN, shifted by a fit to the scale of our DFT code's r²SCAN. Only the shift depends on a structure that a learned potential relaxed."]}, "run_times": {"this_property": ["Our DFT code, r²SCAN+SOC single point with band energies (10 atoms, 121 k-points, with a search for the band edges): 18 s on 16 vCPUs (AMD EPYC)."]}}